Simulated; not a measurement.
{"formula": "Ca3Co4Sn13", "space_group": "Pm-3n", "property": "phonon spectrum", "method": {"name": "harmonic phonons by finite displacements in r²SCAN", "program": "The DFT code for the forces and phonopy 4.13 for the interpolation, with our own scripts for the force constants and sums", "known_error": "In our tests on crystals that r²SCAN makes metals without moments, the entropy at 298 K was typically 2% from the measured one and at worst 13% too low (13 crystals), the highest optical frequency at Γ, without any longitudinal shift, typically 4% and at worst 14% (14), and the zone's boundary wasn't tested."}, "notes": ["The force constants are from frozen waves at 4 distinct wavevectors, on a superlattice that is at least 19 Å across. The softest waves were calculated again with more k-points.", "The electrons are smeared by 0.15 eV, which weakens any anomaly that comes from the Fermi surface.", "The sums over the modes are given whether or not the crystal survives to each temperature, and leave out anharmonicity, thermal expansion and the electrons' part.", "The k-points can move a metal's low modes far: in our tests a denser mesh raised one by half in one metal, and made a large imaginary one real in another.", "An instability that the Fermi surface causes between the calculated wavevectors could be missed, as could a weak one to a uniform strain.", "The Debye temperature is that of a Debye spectrum with the same mean frequency, and can lie far from the usual one, which rests on the sound waves.", "The dispersion's lines are in the reciprocal axes of the conventional cell, and run from Γ up to the wave that doubles the primitive cell. A point with * is interpolated, which is least sure for the lowest branches, and can make a real mode imaginary. Only the lowest and the highest modes are listed, and … stands for the rest.", "The values leave out spin–orbit coupling.", "The remaining notes are on the crystal's structure and ground state.", "r²SCAN puts the magnetic metals Cr, Fe and Co too low in energy beside many of their compounds, so one that has been made can seem unstable, most of all where that element is among its competing phases. r²SCAN puts grey tin, the reference for Sn, about 0.1 eV per atom too far below white tin, the metal (against the real difference in Mehl et al., arXiv:2010.07168). So a metal's formation energy can be about 0.1 eV too high for each Sn atom, as our fit to measured intermetallics also finds, with a wide scatter. That changes its energy above the hull only where elemental Sn is a competing phase."], "caution": "Some of these results are doubtful; see the notes after them.", "structure": {"cell": {"a": 9.565}, "sites": [["Ca", "6c", 0.25, 0, 0.5], ["Co", "8e", 0.25, 0.25, 0.25], ["Sn", "2a", 0, 0, 0], ["Sn", "24k", 0, 0.1585, 0.3004]], "relaxed_in": "r²SCAN", "starting_structure": "a calculated one from the Materials Project"}, "values": {"has_imaginary_modes": null, "highest_frequency_cm-1": 233, "optical_frequencies_at_gamma_cm-1": [32, 32, 32, 39, 39, 43, 43, 43, 58, 58, 58, 58, 58, 60, 60, 60, 63, 63, 63, 66, 66, 66, 73, 73, 73, 75, 75, 75, 79, 79, 79, 80, 80, 80, 82, 94, 96, 96, 96, 96, 102, 102, 102, 104, 104, 106, 106, 106, 108, 109, 109, 109, 116, 116, 116, 116, 116, 124, 124, 124, 126, 126, 126, 128, 128, 128, 128, 136, 136, 136, 144, 146, 146, 146, 149, 149, 149, 150, 153, 153, 166, 176, 176, 176, 176, 176, 176, 177, 177, 177, 188, 188, 188, 202, 202, 202, 202, 202, 202, 202, 202, 210, 210, 210, 210, 210, 210, 214, 214, 219, 219, 219, 220, 223, 223, 223, 223], "frequencies_at_zone_boundary_cm-1": {"M": [5, 24, 32, 41, 42, 42, 42, 48, 48, 49, 49, 52, 52, 53, 54, 56, 56, 56, 61, 61, 67, 68, 69, 74, 74, 75, 78, 78, 82, 82, 82, 86, 87, 88, 88, 90, 91, 91, 93, 94, 95, 97, 99, 99, 100, 102, 102, 102, 102, 103, 106, 107, 110, 110, 110, 111, 111, 111, 113, 116, 116, 117, 117, 117, 118, 118, 118, 120, 122, 123, 125, 125, 133, 133, 134, 134, 140, 143, 147, 150, 151, 152, 152, 159, 175, 176, 176, 176, 180, 181, 181, 184, 184, 184, 189, 189, 192, 196, 201, 201, 202, 204, 204, 204, 205, 214, 214, 214, 215, 216, 216, 216, 218, 221, 222, 222, 222, 225, 228, 228], "X": [24, 24, 31, 31, 36, 36, 38, 38, 48, 48, 52, 52, 56, 56, 59, 59, 60, 60, 65, 65, 65, 65, 65, 65, 71, 71, 75, 75, 80, 80, 81, 81, 85, 85, 87, 87, 89, 89, 89, 89, 95, 95, 96, 96, 101, 101, 102, 102, 104, 104, 106, 106, 108, 108, 112, 112, 114, 114, 114, 114, 120, 120, 121, 121, 123, 123, 125, 125, 126, 126, 128, 128, 135, 135, 146, 146, 146, 146, 148, 148, 148, 148, 157, 157, 173, 173, 175, 175, 177, 177, 182, 182, 186, 186, 186, 186, 198, 198, 201, 201, 203, 203, 204, 204, 210, 210, 210, 210, 215, 215, 216, 216, 220, 220, 222, 222, 223, 223, 223, 223], "R": [41, 41, 41, 41, 41, 41, 43, 43, 43, 43, 43, 43, 60, 60, 60, 60, 64, 64, 64, 64, 64, 64, 72, 72, 72, 72, 72, 72, 83, 83, 83, 83, 83, 83, 96, 96, 96, 96, 96, 96, 99, 99, 100, 100, 100, 100, 100, 100, 106, 106, 106, 106, 106, 106, 108, 108, 108, 108, 113, 113, 120, 120, 120, 120, 120, 120, 122, 122, 122, 122, 124, 124, 124, 124, 124, 124, 130, 130, 149, 149, 149, 149, 149, 149, 181, 181, 182, 182, 182, 182, 182, 182, 182, 182, 182, 182, 196, 196, 196, 196, 196, 196, 213, 213, 213, 213, 215, 215, 215, 215, 215, 215, 222, 222, 222, 222, 222, 222, 233, 233]}, "dispersion_cm-1": {"(ζ, 0, 0)": {"ζ = 0": [0, 0, 0, 32, 32, 32, 39, 39, 43, 43, 43, 58, 58, 59, 59, 59, 60, 60, 60, 63, 63, 63, 66, 66, 66, 73, 73, 73, 75, 75, 75, 79, 79, 79, 80, 80, 80, 82, 94, "…", 214, 214, 219, 219, 219, 220, 223, 223, 223, 223], "ζ = 1/4*": [17, 17, 28, 34, 35, 35, 36, 42, 44, 44, 44, 54, 54, 55, 58, 62, 62, 62, 62, 62, 65, 65, 66, 66, "…", 220, 221, 223, 223, 223, 223], "ζ = 1/2": [23, 23, 31, 31, 36, 36, 38, 38, 48, 48, 52, 52, 56, 56, 59, 59, 60, 60, 65, 65, 65, 65, 65, 65, 71, 71, 75, 75, 80, 80, "…", 215, 215, 216, 216, 220, 220, 221, 221, 223, 223, 223, 223]}, "(ζ, ζ, 0)": {"ζ = 0": [0, 0, 0, 32, 32, 32, 39, 39, 43, 43, 43, 58, 58, 59, 59, 59, 60, 60, 60, 63, 63, 63, 66, 66, 66, 73, 73, 73, 75, 75, 75, 79, 79, 79, 80, 80, 80, 82, 94, "…", 214, 214, 219, 219, 219, 220, 223, 223, 223, 223], "ζ = 1/4*": [24, 25, 30, 32, 35, 37, 39, 44, 45, 46, 46, 52, 53, 53, 56, "…", 222, 223, 223, 224, 225], "ζ = 1/2": [5, 24, 32, 41, 42, 42, 42, 48, 48, 49, 49, 52, 52, 53, 54, 56, 56, 56, 61, 61, "…", 221, 221, 221, 222, 225, 228, 228]}, "(ζ, ζ, ζ)": {"ζ = 0": [0, 0, 0, 32, 32, 32, 39, 39, 43, 43, 43, 58, 58, 59, 59, 59, 60, 60, 60, 63, 63, 63, 66, 66, 66, 73, 73, 73, 75, 75, 75, 79, 79, 79, 80, 80, 80, 82, 94, "…", 214, 214, 219, 219, 219, 220, 223, 223, 223, 223], "ζ = 1/4*": [29, 29, 34, 36, 36, 39, 39, 41, 46, 46, 50, 50, 54, 54, 56, 56, 59, 63, 63, 66, 66, 67, 67, "…", 219, 223, 224, 224, 226, 227], "ζ = 1/2": [41, 41, 41, 41, 41, 41, 43, 43, 43, 43, 43, 43, 60, 60, 60, 60, 64, 64, 64, 64, 64, 64, 72, 72, 72, 72, 72, 72, 83, 83, 83, 83, 83, 83, 96, 96, 96, 96, 96, 96, 99, 99, 100, 100, 100, 100, 100, 100, 106, 106, 106, 106, 106, 106, 108, 108, 108, 108, 113, 113, 120, 120, 120, 120, 120, 120, 122, 122, 122, 122, 124, 124, 124, 124, 124, 124, "…", 196, 196, 196, 196, 196, 196, 213, 213, 213, 213, 215, 215, 215, 215, 215, 215, 222, 222, 222, 222, 222, 222, 233, 233]}}, "density_of_states": {"bin_width_cm-1": 20, "percent_of_modes": [0, 4, 9, 12, 12, 16, 10, 7, 4, 9, 12, 5]}, "mean_frequency_cm-1": 126, "mean_frequency_by_element_cm-1": {"Ca": 153, "Co": 189, "Sn": 100}, "debye_temperature_of_the_mean_frequency_K": 242, "widest_gap_cm-1": 7, "branch_groups": [{"branches": 84, "range_cm-1": [0, 166], "kinetic_energy_percent": {"Sn": 83, "Ca": 11}}, {"branches": 36, "range_cm-1": [173, 233], "kinetic_energy_percent": {"Co": 53, "Ca": 24, "Sn": 22}}], "zero_point_energy_meV_per_atom": 23.4, "vibrational_free_energy_meV_per_atom": {"50 K": 22, "100 K": 16, "200 K": -10, "298 K": -47, "600 K": -205, "1000 K": -474}, "vibrational_entropy_J_per_K_mol_atoms": {"50 K": 6.5, "100 K": 16.9, "200 K": 31.6, "298 K": 41.0, "600 K": 58.1, "1000 K": 70.8}, "isochoric_heat_capacity_J_per_K_mol_atoms": {"50 K": 10.8, "100 K": 18.7, "200 K": 23.0, "298 K": 24.0, "600 K": 24.7, "1000 K": 24.9}, "isochoric_specific_heat_at_298_K_J_per_g_K": 0.253, "mean_on_site_force_constant_N_per_m": {"Ca": 58, "Co": 131, "Sn": 86}, "rms_displacement_along_one_axis_at_298_K_Å": null, "rms_displacement_along_one_axis_at_0_K_Å": null}, "ground_state": {"method": "r²SCAN", "program": "dft", "energy_above_hull_meV_per_atom": 53, "magnetic_order": "none"}, "notes_on_the_results": {"notes": ["The mode of 5 cm⁻¹ at M is within the calculation's noise of zero, and so might be imaginary.", "The zone's boundary is listed only where a wave doubles the cell. The softest mode there has 99% of its kinetic energy on Sn. Sn moves furthest.", "A mode at Γ or on the zone's boundary is too soft, beside the calculation's noise, to be sure of its frequency or that it's real, so the displacements are unsettled and may be far off, and the sums at 50 to 200 K are less sure than the rest."]}, "run_times": {"this_property": ["r²SCAN single point, 32 runs: from 19 s (40 atoms, 128 k-points) to 14 min (80 atoms, 64 k-points) on 16 vCPUs, summing to 3.2 h.", "r²SCAN single point, 19 runs (80 atoms, 128 k-points): 9.9 to 22 min each on 32 vCPUs (Intel Xeon), summing to 4.8 h.", "phonopy, phonon spectrum and thermal properties from given force constants (40 atoms): 2 s on 4 vCPUs (AMD EPYC).", "phonopy, phonon density of states from given force constants (40 atoms): 2 s on 4 vCPUs (AMD EPYC).", "phonopy, phonon dispersion from given force constants (40 atoms): 2 s on 4 vCPUs (AMD EPYC).", "Together these used 205 vCPU-hours."]}}